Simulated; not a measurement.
{"formula": "SrZn2O3", "space_group": "Immm", "property": "Seebeck coefficient against doping and temperature", "of": {"carriers": "electrons"}, "method": {"name": "Boltzmann equation at a constant relaxation time, on HSE06's bands with spin–orbit coupling, as our own script fitted them to its levels and r²SCAN's", "program": "The DFT code and BoltzTraP2 26.3.1"}, "notes": ["BoltzTraP2 interpolated the bands from 391 k-points that symmetry leaves distinct, and misses further points near the edges by about 1 meV.", "Each mass is that of one parabolic band with as many electrons and the same conductivity or Seebeck coefficient.", "The values without an axis are for grains of all orientations side by side.", "While one sign of carrier conducts, the coefficient depends on how the relaxation time changes with energy, and not on its length. The second set of values has scattering in proportion to the density of states, which in doped crystals missed measurements by more, nearly always falling short, and sometimes had the wrong sign.", "The highest power factor is sought among the dopings of 10¹⁷ to 10²¹ per cm³ that give the coefficient the carriers' own sign, and leave the Fermi level within 0.5 eV of the gap.", "Doping only moves the Fermi level in the static crystal's bands, which is crude at 10²¹ per cm³. Phonon drag and polarons are left out, and whether the crystal can be so doped or so heated isn't calculated.", "The remaining notes are on the crystal's structure and ground state.", "The gap of an oxide of Zn, Cd, In or tetravalent Sn in r²SCAN is often half the real one."], "caution": "Some of these results are doubtful; see the notes after them.", "values": {"net_doping_per_cm3": [1e+18, 1e+19, 1e+20, 1e+21], "seebeck_coefficient_microvolt_per_K": {"300 K": [-342, -159, -44, null], "600 K": [-433, -240, -85, null], "900 K": [-487, -292, -121, null]}, "seebeck_coefficient_with_scattering_by_density_of_states_microvolt_per_K": {"300 K": [-293, -120, -25, null], "600 K": [-383, -194, -53, null], "900 K": [-435, -242, -79, null]}, "seebeck_coefficient_by_axis_microvolt_per_K": {"a": {"300 K": [-342, -159, -45, null], "600 K": [-433, -241, -86, null], "900 K": [-487, -292, -121, null]}, "b": {"300 K": [-343, -160, -45, null], "600 K": [-434, -241, -86, null], "900 K": [-488, -293, -122, null]}, "c": {"300 K": [-342, -159, -44, null], "600 K": [-432, -239, -84, null], "900 K": [-485, -290, -119, null]}}, "conductivity_over_relaxation_time_1e18_per_ohm_m_s": {"300 K": [0.089, 0.88, 8.1, null], "600 K": [0.086, 0.85, 8.0, null], "900 K": [0.083, 0.83, 7.8, null]}, "conductivity_over_relaxation_time_by_axis_1e18_per_ohm_m_s": {"a": {"300 K": [0.09, 0.89, 8.2, null], "600 K": [0.087, 0.86, 8.1, null], "900 K": [0.084, 0.84, 7.9, null]}, "b": {"300 K": [0.084, 0.83, 7.7, null], "600 K": [0.081, 0.81, 7.6, null], "900 K": [0.079, 0.78, 7.4, null]}, "c": {"300 K": [0.094, 0.93, 8.4, null], "600 K": [0.09, 0.89, 8.2, null], "900 K": [0.087, 0.86, 8.0, null]}}, "fermi_level_above_the_conduction_band_bottom_eV": {"300 K": [-0.04, 0.04, 0.24, null], "600 K": [-0.13, 0.0, 0.23, null], "900 K": [-0.25, -0.06, 0.21, null]}, "conductivity_mass_in_electron_masses": {"300 K": [0.32, 0.32, 0.35, null], "600 K": [0.33, 0.33, 0.35, null], "900 K": [0.34, 0.34, 0.36, null]}, "seebeck_mass_in_electron_masses": {"300 K": [0.31, 0.31, 0.32, null], "600 K": [0.31, 0.31, 0.32, null], "900 K": [0.32, 0.32, 0.33, null]}, "highest_power_factor_over_relaxation_time_1e10_W_per_m_K2_s": {"300 K": 2.3, "600 K": 6.3, "900 K": 11}, "doping_at_that_power_factor_per_cm3": {"300 K": 2e+19, "600 K": 4e+19, "900 K": 8e+19}, "seebeck_coefficient_at_that_power_factor_microvolt_per_K": {"300 K": -131, "600 K": -133, "900 K": -135}, "gap_of_these_bands_eV": 2.98}, "structure": {"cell": {"a": 3.322, "b": 4.261, "c": 10.433}, "sites": [["Sr", "2a", 0, 0, 0], ["Zn", "4i", 0, 0, 0.3119], ["O", "2c", 0.5, 0.5, 0], ["O", "4j", 0.5, 0, 0.1986]], "relaxed_in": "r²SCAN", "starting_structure": "a calculated one from the Open Quantum Materials Database"}, "ground_state": {"method": "r²SCAN", "program": "dft", "energy_above_hull_meV_per_atom": 33, "magnetic_order": "none"}, "notes_on_the_results": {"notes": ["The bands are r²SCAN's, corrected by a fit to HSE06's own levels at 69 k-points. Near the edges the fit misses a point that is left out of it by about 1 meV, on average.", "The bands have a gap of 2.98 eV, against a gap of 1.87 eV in r²SCAN with spin–orbit coupling.", "Within 0.3 eV of their bottom, the conduction bands have minima at Γ (one valley).", "A null Seebeck coefficient at one doping is where the Fermi level would lie over 0.5 eV beyond the gap, which wasn't calculated."], "on_the_method": {"known_error": "In our only tests with gaps over 1 eV in r²SCAN, on three oxides and TiCoSb, whose gaps reach 2.2 eV, it fell short of all 14 measured coefficients, typically by a third."}}, "run_times": {"this_property": ["r²SCAN+SOC single point with band energies, 3 runs (6 atoms, 144 k-points): from 9 s (bands at 98 k-points) to 13 s (bands at 146 k-points) on 16 vCPUs (AMD EPYC), summing to 34 s.", "r²SCAN+SOC single point with band energies, 3 runs (6 atoms, 144 k-points): from 8 s (bands at 7 k-points) to 11 s (bands at 12 k-points) on 4 vCPUs (AMD EPYC), summing to 30 s.", "Gaussian-process model of a hybrid's correction to the bands, 3 runs: 1 s each on 4 vCPUs (AMD EPYC), summing to 3 s.", "HSE06+SOC single point with band energies, 2 runs (6 atoms, 72 k-points, light settings): 40 s (bands at 20 k-points) and 42 s (bands at 28 k-points) on 16 vCPUs (AMD EPYC).", "BoltzTraP2, band interpolation and Boltzmann transport (6 atoms, 4 bands, 391 irreducible k-points): 7 s on 4 vCPUs (AMD EPYC).", "BoltzTraP2, band interpolation and search for valleys (6 atoms, 4 bands, 391 irreducible k-points): 5 s on 4 vCPUs (AMD EPYC).", "Together these used 34 vCPU-minutes."]}}